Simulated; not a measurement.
{"formula": "MgBeSe2", "space_group": "I-42d", "property": "point defect", "of": {"defect": "Al on Be's site"}, "method": {"name": "DD-RSH-CAM supercell at one k-point, with the atoms held where r²SCAN left them after a search in PBEsol, and corrected for its size", "program": "VASP 6.6.1, with our DFT code for the band gap and the permittivities, and pydefect 0.10.1 for the correction", "known_error": "Seventeen donors' levels were 0.19 eV from measured ones on average, but the six deeper than 0.1 eV were 0.4 off and the worst 1.7."}, "notes": ["Charges from +1 to −1 were calculated, in a supercell of 48 atoms whose images lie 10.4 Å apart. There, at one mean-value k-point, away from Γ, VASP relaxed twelve defect structures with PBEsol, and then, with r²SCAN, the best at each charge that the defect held. A relaxation stops, often at its first step in the second functional, once it is predicted to gain under 4 meV more in the first or 8 meV in the second, and that gain is counted. One that runs out of steps may have up to 50 meV left. The size correction (after Kumagai and Oba) uses a static permittivity of 7.5 to 7.7 by axis.", "Only the nearest neighbours are listed, so longer bonds may be left out.", "The remaining notes are on the crystal's structure and ground state.", "The gap in r²SCAN is typically 20 to 30% too narrow, by our tests."], "caution": "Some of these results are doubtful; see the notes after them.", "structure": {"cell": {"a": 5.644, "c": 10.715}, "sites": [["Mg", "4a", 0, 0, 0], ["Be", "4b", 0, 0, 0.5], ["Se", "8d", 0.2962, 0.25, 0.125]], "relaxed_in": "r²SCAN", "starting_structure": "a calculated one from the Alexandria database"}, "values": {"host_band_gap_eV": 4.28, "stable_charges": null, "transition_levels": [{"charges": "+1/-1", "above_valence_band_eV": null, "below_conduction_band_eV": null}]}, "ground_state": {"method": "r²SCAN", "program": "our DFT code", "energy_above_hull_meV_per_atom": 44, "magnetic_order": "none"}, "notes_on_the_results": {"notes": ["VASP then ran DD-RSH-CAM on two of the defect's structures and on the perfect cell, with the atoms held. Those are the states that were stable in r²SCAN or might become so, and the hybrid hasn't tested any other charge. The valence-band top is the perfect cell's highest level, moved by r²SCAN's step from its k-point to the true top, and the gap of 4.3 eV is DD-RSH-CAM's by our DFT code. DD-RSH-CAM's share of exact exchange falls from 100% at short range to 20% at long range, which is the inverse of the crystal's electronic permittivity, and is half way between at 0.4 Å.", "As the Fermi level rises through the gap, the defect's charge seems to go from +1 to −1. (+1/−1) isn't settled: at a charge of 0, the search for a trapped electron found only one that has at most a quarter of its orbital on any one atom, and whose depth this method can't give. Such a carrier can still be a small polaron that one atom shares with its neighbours. By r²SCAN or r²SCAN+rVV10, with the self-interaction taken out, most that we examined had over two thirds of their orbital on seven atoms. Whatever that state's energy, the charges +1 and −1 cross 3.85 eV above the valence-band top and 0.42 eV below the conduction-band bottom, so the donor level is at least that deep. The charge of −1 may not be stable at all, since the state at a charge of 0 may lie lower.", "Counting from the valence-band top, the study from r²SCAN's energies, in HSE06's gap of 3.6 eV, has (+1/−1) unsettled at 3.41 eV.", "At a charge of +1, it has 4 Se at 2.37 Å, where Be had 4 Se at 2.26 Å. At a charge of −1, it has 3 Se at 2.45 to 2.48 Å and 2 Mg at 2.79 Å, where Be had 4 Se at 2.26 Å (of which 1 Se is now 3.29 Å away), and lies 1.1 Å off the site."]}, "run_times": {"this_property": ["Our DFT code, r²SCAN DFPT permittivity and Born charges with their ground state (8 atoms, 75 k-points, further k-points of its own for the field's response): 27 s on 4 vCPUs (AMD EPYC).", "Our DFT code, RPA@r²SCAN dielectric matrix at one q-point with its ground state (8 atoms, 4 k-points, 712 empty bands, 150 eV screening cutoff): 30 s on 16 vCPUs (AMD EPYC).", "Our DFT code, DD-RSH-CAM single point (8 atoms, 32 k-points): 17 s on 16 vCPUs (AMD EPYC).", "Our DFT code, DD-RSH-CAM's screened stand-in single point with band energies (8 atoms, 32 k-points, bands at 1 k-point): 12 s on 16 vCPUs (Intel Xeon 6975P-C).", "Our DFT code, r²SCAN single point (8 atoms, 75 k-points): 3 s on 4 vCPUs (Intel Xeon 6975P-C).", "Our DFT code, HSE06 single point with band energies (8 atoms, 32 k-points, bands at 1 k-point): 23 s on 16 vCPUs (AMD EPYC).", "Our DFT code, r²SCAN single point with band energies (8 atoms, 5×5×5 k-mesh, bands at 4 k-points): 10 s on 4 vCPUs (AMD EPYC).", "Our DFT code, r²SCAN DFPT Γ-point phonons, permittivity and Born charges with their ground state (8 atoms, 75 k-points, further k-points of its own for the field's response): 20 s on 16 vCPUs (AMD EPYC).", "pydefect, finite-size charge corrections, 16 runs: 2 to 4 s each on 4 vCPUs (AMD EPYC), summing to 47 s.", "Its runs, timed or not, include those on the perfect crystal, and the semilocal search for the defect's structures."]}}